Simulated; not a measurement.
{"formula": "Nb2Co2Al", "space_group": "P4/mbm", "property": "altermagnetism and spin splitting", "method": {"name": "r²SCAN", "program": "The DFT code and BoltzTraP2 26.3.1", "known_error": "Its classing of a given order agreed with a second analysis for all 137 antiferromagnets in our tests, and r²SCAN overstated the largest splitting by 40% in the one metal that we set against photoemission (Yang et al., arXiv:2405.12575)."}, "notes": ["The remaining notes are on the crystal's structure and ground state.", "r²SCAN puts the magnetic metals Cr, Fe and Co too low in energy beside many of their compounds, so one that has been made can seem unstable, most of all where that element is among its competing phases.", "r²SCAN can give a metal moments that are too large, or that the real one lacks, and can choose the wrong order."], "values": {"is_altermagnet": true, "largest_spin_moment_within_a_sphere_μB": 0.97, "wave_type": "d", "mean_splitting_in_the_top_1_eV_of_filled_states_eV": 0.065, "mean_splitting_in_the_bottom_1_eV_of_empty_states_eV": 0.091, "largest_splitting_in_those_filled_states_eV": 0.431, "largest_spin_polarisation_of_a_current_percent": 6, "is_clearly_below_other_sorts_of_order": null, "best_other_order_less_best_altermagnet_meV_per_magnetic_atom": 5.4}, "structure": {"cell": {"a": 6.853, "c": 3.089}, "sites": [["Nb", "4g", 0.1713, 0.6713, 0], ["Co", "4h", 0.3706, 0.8706, 0.5], ["Al", "2b", 0, 0, 0.5]], "relaxed_in": "r²SCAN", "starting_structure": "a calculated one from the Alexandria database"}, "ground_state": {"method": "r²SCAN", "program": "dft", "energy_above_hull_meV_per_atom": 154, "magnetic_order": "antiferromagnetic"}, "notes_on_the_results": {"notes": ["In the calculated order, spins are parallel out to 3.09 Å, and opposed in all of the Co–Co pairs at 3.80 Å and in none at 3.98 Å. The real crystal's pattern can be another.", "It is an altermagnet, of d-wave type. No translation or inversion takes one spin's atoms to the other's, but a fourfold rotation does. So the two spins' bands are split, with a sign that changes across two surfaces through Γ. Of the orders that were searched, the best that isn't an altermagnet lies 8.9 meV per Co higher. That compares the best order of each sort on the structure and k-points of the search's rougher runs, and so leaves out what each gains by relaxing. An order that alternates from cell to cell is no altermagnet. For each of the 5 distinct ways to double the cell, the one that is most like this order was also run, with no atom moved from this order's own relaxed structure. The lowest of those, which alternates across the (100) planes, lies 5.4 meV per Co higher. Of the others, 1 couldn't be compared, since it turned into an altermagnet as the electrons converged. One more start in a doubled cell had only some of the spins alternate. Its cell and atoms were relaxed, after which its last run lies 27 meV per Co higher. Some of its moments died away in that run. The energy that is given for the best other order counts the lowest of the doubled cells too.", "The splittings leave out spin–orbit coupling, and are between each band and the same band of the other spin at its k-point. A mean splitting is over a mesh of 1,009 k-points that is skewed to keep off the planes where symmetry allows no splitting. The largest splitting found in the top 1 eV of the filled states is 0.43 eV, between −0.77 and −0.34 eV from the Fermi level, at a point near k = (0.36, 0.21, 0.39). Bands are paired in order of energy, which understates a splitting where they cross. By BoltzTraP2, at 300 K and with one relaxation time for both spins, a current is polarised by up to 6%, one way along [1 1 0] and the other way along [1 −1 0]. Here k is in the reciprocal axes of the conventional cell."]}, "run_times": {"this_property": ["r²SCAN single point with band energies (10 atoms, 550 k-points, bands at 504 k-points, spin-polarised): 55 s on 16 vCPUs (Intel Xeon).", "BoltzTraP2, band interpolation and Boltzmann transport for one spin (10 atoms, 7 bands, 240 irreducible k-points): 2 s on 16 vCPUs (AMD EPYC).", "r²SCAN single point (10 atoms, 320 k-points, spin-polarised): 26 s on 4 vCPUs (Intel Xeon).", "r²SCAN single point, 7 runs (20 atoms, 160 k-points, spin-polarised): 21 to 61 s each on 16 vCPUs (Intel Xeon), summing to 4.5 min.", "r²SCAN relaxation (20 atoms, 128 k-points, spin-polarised, 6 steps): 44 min on 4 vCPUs (Intel Xeon).", "r²SCAN single point (20 atoms, 160 k-points, spin-polarised): 80 s on 4 vCPUs (Intel Xeon).", "Together these used 4.5 vCPU-hours."]}}